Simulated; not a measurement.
{"formula": "Na2PtH2F8", "space_group": "C2/m", "property": "Bader charges", "method": {"name": "r²SCAN, with Bader's analysis of the density", "program": "our DFT code", "known_error": "In our tests on over 100 crystals, our DFT code's and VASP's mean charges of an element differed by 0.01 e in the median, and by about 0.3 e at most, in perchlorates, where our DFT code's match a calculation with all the electrons."}, "notes": ["Sites are numbered by element in the order of the structure's list, and are given only where an element's atoms differ by 0.05 e or more.", "A Bader charge is not an oxidation state: in a salt it's usually smaller, and in an alloy it also counts how the atoms share the space.", "Our own script averages the atoms' charges, and gives any maximum of the density on a bond between two like atoms of a non-metal or metalloid to those atoms.", "The values leave out spin–orbit coupling.", "The remaining notes are on the crystal's structure and ground state.", "In our tests on compounds of Rh, Ir, Pd, Pt or Au with oxygen or a halogen, the gap in r²SCAN was typically 30 to 50% narrower than HSE06's, which may itself be too wide.", "With spin–orbit coupling a gap in r²SCAN is usually too narrow, so it needn't be nearer the real one than the gap without."], "structure": {"cell": {"a": 7.362, "b": 8.111, "c": 5.448, "beta": 114.27}, "sites": [["Na", "4g", 0, 0.268, 0], ["Pt", "2c", 0, 0, 0.5], ["H", "4i", 0.3588, 0, 0.2852], ["F", "4i", 0.1429, 0, 0.2676], ["F", "4i", 0.4712, 0, 0.2399], ["F", "8j", 0.1649, 0.1704, 0.739]], "relaxed_in": "r²SCAN", "starting_structure": "a calculated one, made by putting other elements into a structure from the Materials Project or the Crystallography Open Database and relaxing it with the learned potential PET-OMat"}, "values": {"mean_charges_e": {"Na": 0.92, "Pt": 2.04, "H": 0.76, "F": -0.67}, "charges_of_unlike_sites_e": {"F1": -0.64, "F2": -0.78, "F3": -0.64}, "mean_basin_volumes_Å3": {"Na": 8.1, "Pt": 12.3, "H": 1.0, "F": 14.7}}, "ground_state": {"method": "r²SCAN", "program": "our DFT code", "energy_above_hull_meV_per_atom": 0, "magnetic_order": "none"}, "run_times": {"this_property": ["Our DFT code, r²SCAN single point with Bader charges (13 atoms, 294 k-points): 32 s on 4 vCPUs (Intel Xeon)."]}}